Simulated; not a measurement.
{"material": "amorphous Sc₀.₇Si₀.₃O₁.₆₅ on Si", "family": "amorphous insulators on silicon, germanium and other cubic channels", "design": {"channel": "Si", "host": "Sc", "guest": "Si", "share": 0.3, "nitrogen": 0}, "what": "one cell of amorphous Sc₀.₇Si₀.₃O₁.₆₅", "formula": "Sc28O66Si12", "method": "Quenched from the melt with the learned potential PET-MAD, which also gave the vibrations, and relaxed with its cell in r²SCAN (our DFT code). The gap with vibrations is from one snapshot, so its difference from the gap at rest is noisy. A gap is at Γ. It passes over one filled level for every 20 anions, and up to as many empty ones that are spread over fewer than ten atoms. The number of empty levels that are passed over is 0 in r²SCAN, 0 in HSE06, and in dielectric-dependent PBE0 0 at rest and 1 in the snapshot. So those four gaps may not all end on the same level. With no empty level passed over in each, and the same filled ones, the gaps would be 4.39, 5.59, 6.85 and 6.56 eV. Our DFT code is version 0.2.0, and VASP is version 6.6.1, in our patched build r10. PET-MAD gives forces in two ways, as the gradient of its energy and by a quicker direct prediction, which needn't agree with it. This cell was quenched with the gradient, and the glasses in the method's own check against measurements with the direct forces. The optical permittivity is from r²SCAN in VASP.", "check_against_measurements": {"summary": "This method failed its check, against internal photoemission from one group on 12 channels and photoemission from seven groups on silicon. Between channels, a change in the insulator's conduction edge over the channel's valence edge was 0.68 eV off (root mean square), where 0.5 was allowed and predicting no change gives 0.70. A change of insulator was 0.69 eV off for electrons, against 0.64, and 0.87 for holes, against 0.92. Without silica, both were about twice as far off as predicting no change. Against internal photoemission, the conduction edges of insulators other than silica lay 0.5 eV too low on silicon, on average, and 0.5 eV too high on germanium. Barriers for holes were 0.7 eV too high on average, and Al₂O₃'s and HfO₂'s on silicon 0.9 to 2.3 eV too high. Nine of the alloy channels weren't compared, SiGe among them. The channel's gap, which the barrier for electrons subtracts, is unchecked, as are the density, the permittivity and the bonds.", "properties": {}}, "caveats": ["By our own rule, a cell is partly crystallised if its cations' strongest Bragg peak is over half a perfect crystal's. Glassy ones have 0.15 to 0.4 of it, and some lie between.", "The hybrid's gaps of these glasses can miss those of real films by about 2 eV either way. Silica's is 9.9 eV against a measured 8.9 (Afanas'ev and Stesmans, 2000)."], "quench_ps": 14.1, "partly_crystallised": false, "density_g_cm3": 3.116, "optical_permittivity_zz": 3.33, "gap_ev": {"r2scan": 4.393, "hse06": 5.588, "dielectric_dependent_pbe0": 6.851, "dielectric_dependent_pbe0_with_vibrations": 6.743}, "cations": {"Sc": {"anions_around": 5.643, "median_bond_angstrom": 2.109}, "Si": {"anions_around": 4.0, "median_bond_angstrom": 1.633}}, "largest_force_left_ev_angstrom": 0.044, "structure_from_learned_potential": {"lattice_angstrom": [[11.217, 0.0, 0.0], [0.0, 11.217, 0.0], [0.0, 0.0, 11.217]], "sites_fractional": [["Sc", 0.8462, 0.066, 0.956], ["O", 0.8773, 0.7312, 0.0906], ["O", 0.924, 0.7291, 0.3406], ["Sc", 0.9701, 0.3921, 0.0086], ["Si", 0.0506, 0.9734, 0.7115], ["O", 0.8602, 0.4916, 0.1211], ["O", 0.6028, 0.4041, 0.9622], ["Si", 0.357, 0.4022, 0.2362], ["O", 0.5967, 0.1187, 0.1971], ["O", 0.7596, 0.7838, 0.629], ["O", 0.2864, 0.8676, 0.2556], ["O", 0.6626, 0.3734, 0.2076], ["O", 0.6816, 0.1646, 0.9575], ["O", 0.8413, 0.9617, 0.3634], ["Si", 0.492, 0.0182, 0.1858], ["Sc", 0.0696, 0.6929, 0.7405], ["Si", 0.353, 0.9185, 0.3746], ["O", 0.7841, 0.5078, 0.3755], ["Sc", 0.4307, 0.6068, 0.7455], ["Sc", 0.5932, 0.2521, 0.3578], ["O", 0.5787, 0.5146, 0.6958], ["Sc", 0.4874, 0.3807, 0.5957], ["Sc", 0.7411, 0.3086, 0.8551], ["Si", 0.4861, 0.357, 0.8834], ["O", 0.988, 0.1361, 0.3397], ["O", 0.5477, 0.2894, 0.7704], ["O", 0.0062, 0.4729, 0.3024], ["Sc", 0.2242, 0.4924, 0.9633], ["O", 0.1753, 0.6105, 0.2956], ["O", 0.5039, 0.7462, 0.6472], ["O", 0.9708, 0.0282, 0.8207], ["O", 0.3516, 0.513, 0.622], ["Sc", 0.0751, 0.1936, 0.8342], ["Sc", 0.5429, 0.1044, 0.8359], ["O", 0.9454, 0.7339, 0.8559], ["Si", 0.8441, 0.7597, 0.9503], ["O", 0.7883, 0.2883, 0.686], ["O", 0.1396, 0.8652, 0.7552], ["O", 0.3963, 0.0593, 0.7363], ["Sc", 0.579, 0.2595, 0.0969], ["Sc", 0.2045, 0.9526, 0.1148], ["O", 0.9109, 0.2329, 0.9129], ["Sc", 0.7063, 0.5444, 0.0445], ["Sc", 0.5981, 0.8172, 0.9833], ["Sc", 0.8396, 0.3792, 0.2648], ["Si", 0.8549, 0.1036, 0.3932], ["O", 0.2903, 0.8626, 0.9733], ["Sc", 0.9363, 0.4214, 0.7167], ["O", 0.0661, 0.298, 0.6924], ["O", 0.9612, 0.28, 0.1553], ["Si", 0.5226, 0.7768, 0.5041], ["Sc", 0.2709, 0.2122, 0.0536], ["Sc", 0.613, 0.5396, 0.3167], ["O", 0.9852, 0.9518, 0.59], ["Sc", 0.9384, 0.5781, 0.4557], ["O", 0.8288, 0.1178, 0.5344], ["O", 0.2831, 0.986, 0.4761], ["O", 0.4664, 0.7096, 0.9132], ["O", 0.7863, 0.8945, 0.9604], ["O", 0.3848, 0.4531, 0.8613], ["O", 0.5638, 0.929, 0.8512], ["O", 0.1436, 0.3231, 0.9478], ["O", 0.6806, 0.0781, 0.7122], ["O", 0.1582, 0.0765, 0.7027], ["O", 0.444, 0.2873, 0.2375], ["O", 0.0713, 0.8476, 0.1579], ["O", 0.6058, 0.6688, 0.4542], ["O", 0.7204, 0.6833, 0.9264], ["O", 0.2011, 0.0867, 0.94], ["Sc", 0.911, 0.8693, 0.2132], ["O", 0.0918, 0.5163, 0.7495], ["O", 0.8491, 0.5248, 0.6048], ["Si", 0.1424, 0.4809, 0.3542], ["Si", 0.0055, 0.1489, 0.1948], ["O", 0.3277, 0.2832, 0.5885], ["O", 0.6075, 0.2154, 0.5372], ["O", 0.3011, 0.3957, 0.1019], ["O", 0.9993, 0.7063, 0.574], ["O", 0.4175, 0.5296, 0.2691], ["O", 0.9213, 0.0497, 0.1242], ["O", 0.7742, 0.2119, 0.3371], ["O", 0.1101, 0.4839, 0.4944], ["O", 0.4406, 0.2401, 0.9615], ["O", 0.2557, 0.6581, 0.8467], ["Sc", 0.6968, 0.6122, 0.6102], ["Sc", 0.2708, 0.9728, 0.8295], ["O", 0.5768, 0.9089, 0.5156], ["O", 0.5473, 0.4079, 0.4326], ["O", 0.373, 0.0647, 0.1146], ["O", 0.404, 0.7826, 0.4165], ["Sc", 0.9981, 0.622, 0.1761], ["O", 0.0745, 0.5387, 0.0413], ["Sc", 0.3262, 0.6837, 0.2469], ["Sc", 0.2013, 0.4155, 0.6339], ["Si", 0.7247, 0.1785, 0.6137], ["Sc", 0.8922, 0.8338, 0.5075], ["O", 0.5405, 0.8975, 0.1264], ["O", 0.4585, 0.0044, 0.3271], ["O", 0.2413, 0.3811, 0.325], ["O", 0.3009, 0.6495, 0.0737], ["Sc", 0.634, 0.8977, 0.6819], ["O", 0.6218, 0.6288, 0.1616], ["O", 0.8488, 0.4478, 0.8767], ["Si", 0.3284, 0.7248, 0.9541], ["Sc", 0.2996, 0.113, 0.596], ["O", 0.1452, 0.1259, 0.1656]]}, "structure_after_r2scan": {"lattice_angstrom": [[11.119, 0.065, -0.008], [0.065, 11.376, -0.29], [-0.008, -0.29, 11.178]], "sites_fractional": [["Sc", 0.846, 0.0679, 0.9526], ["O", 0.8802, 0.717, 0.0923], ["O", 0.9257, 0.7123, 0.3483], ["Sc", 0.9712, 0.3869, 0.0236], ["Si", 0.0486, 0.9708, 0.7029], ["O", 0.8559, 0.4875, 0.1405], ["O", 0.6031, 0.4035, 0.9707], ["Si", 0.3535, 0.4058, 0.2293], ["O", 0.5952, 0.1209, 0.1968], ["O", 0.7589, 0.7708, 0.6016], ["O", 0.2833, 0.8692, 0.2458], ["O", 0.6634, 0.3654, 0.2201], ["O", 0.6824, 0.1635, 0.9554], ["O", 0.843, 0.9625, 0.3489], ["Si", 0.4912, 0.0209, 0.1833], ["Sc", 0.0788, 0.6908, 0.7425], ["Si", 0.3485, 0.9217, 0.3676], ["O", 0.7734, 0.5106, 0.4046], ["Sc", 0.4385, 0.6086, 0.7412], ["Sc", 0.592, 0.25, 0.3557], ["O", 0.5859, 0.5171, 0.6813], ["Sc", 0.4897, 0.3773, 0.5965], ["Sc", 0.741, 0.3068, 0.8607], ["Si", 0.4856, 0.3581, 0.8879], ["O", 0.9923, 0.1354, 0.3429], ["O", 0.552, 0.2905, 0.7731], ["O", 0.0052, 0.4695, 0.3191], ["Sc", 0.2142, 0.4958, 0.9559], ["O", 0.1727, 0.6077, 0.2994], ["O", 0.4893, 0.7519, 0.6443], ["O", 0.9632, 0.0274, 0.8112], ["O", 0.353, 0.5074, 0.6262], ["Sc", 0.0729, 0.1918, 0.8326], ["Sc", 0.5454, 0.1038, 0.8299], ["O", 0.9526, 0.7357, 0.8588], ["Si", 0.8516, 0.7564, 0.956], ["O", 0.7895, 0.2852, 0.6911], ["O", 0.1359, 0.8653, 0.75], ["O", 0.3963, 0.0532, 0.738], ["Sc", 0.5803, 0.2591, 0.097], ["Sc", 0.2053, 0.9621, 0.11], ["O", 0.9101, 0.2314, 0.9195], ["Sc", 0.7185, 0.55, 0.0397], ["Sc", 0.6002, 0.8221, 0.9754], ["Sc", 0.8373, 0.3796, 0.2818], ["Si", 0.8576, 0.1018, 0.3903], ["O", 0.2906, 0.8652, 0.9685], ["Sc", 0.9393, 0.4229, 0.7329], ["O", 0.066, 0.2977, 0.6959], ["O", 0.9633, 0.2855, 0.1702], ["Si", 0.5093, 0.7743, 0.5013], ["Sc", 0.2711, 0.2166, 0.0521], ["Sc", 0.6029, 0.5329, 0.3116], ["O", 0.9873, 0.9506, 0.5777], ["Sc", 0.9489, 0.5769, 0.4745], ["O", 0.83, 0.1142, 0.5321], ["O", 0.2761, 0.9911, 0.4705], ["O", 0.4685, 0.7126, 0.9121], ["O", 0.8055, 0.8934, 0.992], ["O", 0.3866, 0.455, 0.8618], ["O", 0.5848, 0.9313, 0.8462], ["O", 0.1404, 0.3211, 0.9472], ["O", 0.6786, 0.0767, 0.7023], ["O", 0.1568, 0.0721, 0.7016], ["O", 0.4406, 0.2911, 0.2254], ["O", 0.0626, 0.8736, 0.1488], ["O", 0.5844, 0.6626, 0.4456], ["O", 0.7243, 0.69, 0.9242], ["O", 0.1983, 0.0874, 0.9385], ["Sc", 0.8979, 0.8888, 0.1812], ["O", 0.0989, 0.5128, 0.7698], ["O", 0.8644, 0.5255, 0.6218], ["Si", 0.1458, 0.483, 0.3612], ["Si", 0.0081, 0.1551, 0.1998], ["O", 0.3293, 0.2785, 0.5989], ["O", 0.6091, 0.2186, 0.5359], ["O", 0.2946, 0.4003, 0.0965], ["O", 0.0088, 0.7104, 0.5789], ["O", 0.4134, 0.5325, 0.2638], ["O", 0.9181, 0.0653, 0.1216], ["O", 0.7772, 0.2112, 0.3408], ["O", 0.1225, 0.4902, 0.5041], ["O", 0.4403, 0.2421, 0.9592], ["O", 0.2577, 0.663, 0.8386], ["Sc", 0.7025, 0.593, 0.5761], ["Sc", 0.2685, 0.9697, 0.826], ["O", 0.5694, 0.9026, 0.5117], ["O", 0.538, 0.404, 0.4306], ["O", 0.3741, 0.0669, 0.11], ["O", 0.3924, 0.7874, 0.4102], ["Sc", 0.9864, 0.6147, 0.1956], ["O", 0.0716, 0.5328, 0.0532], ["Sc", 0.3186, 0.6847, 0.244], ["Sc", 0.2047, 0.4111, 0.6419], ["Si", 0.7251, 0.1776, 0.6126], ["Sc", 0.8975, 0.8282, 0.4921], ["O", 0.5435, 0.9002, 0.1226], ["O", 0.4546, 0.0063, 0.3238], ["O", 0.2436, 0.3833, 0.3239], ["O", 0.2963, 0.6551, 0.0672], ["Sc", 0.6414, 0.891, 0.6701], ["O", 0.6234, 0.6176, 0.1628], ["O", 0.8459, 0.4464, 0.8952], ["Si", 0.328, 0.7276, 0.9509], ["Sc", 0.3004, 0.1111, 0.5997], ["O", 0.148, 0.1343, 0.1658]]}, "run_times": ["r²SCAN and HSE06 on the channel's crystal in our DFT code (8 atoms): 26 s on 16 vCPUs (Intel Xeon).", "melt and quench of the insulator on the channel with PET-MAD, 10 runs (226 atoms): 924 to 1,342 s each on 16 vCPUs (AMD EPYC).", "r²SCAN relaxation of the stack in our DFT code, 10 runs (226 atoms): 119 to 184 s each on 16 vCPUs (AMD EPYC, Intel Xeon).", "melt, quench and vibrations of the glass with PET-MAD, on its energy's gradient, 6 runs (106 atoms): 4,862 to 5,026 s each on 4 vCPUs (AMD EPYC).", "r²SCAN relaxation of the glass in our DFT code, 6 runs (106 atoms): 108 to 220 s each on 16 vCPUs (AMD EPYC, Intel Xeon).", "levels of the glass in our DFT code, once with HSE06 and twice with dielectric-dependent PBE0, 6 runs (106 atoms): 182 to 493 s each on 16 vCPUs (AMD EPYC, Intel Xeon)."]}